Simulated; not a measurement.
{"formula": "MnAu4Bi", "space_group": "P4/mmm", "property": "Bader charges", "method": {"name": "r²SCAN, with Bader's analysis of the density", "program": "our DFT code", "known_error": "In our tests on over 100 crystals, our DFT code's and VASP's mean charges of an element differed by 0.01 e in the median, and by about 0.3 e at most, in perchlorates, where our DFT code's match a calculation with all the electrons."}, "notes": ["Sites are numbered by element in the order of the structure's list, and are given only where an element's atoms differ by 0.05 e or more.", "A Bader charge is not an oxidation state: in a salt it's usually smaller, and in an alloy it also counts how the atoms share the space.", "Our own script averages the atoms' charges, and gives any maximum of the density on a bond between two like atoms of a non-metal or metalloid to those atoms.", "Electrons between the atoms, as in an electride, count as an atom's unless the density has a maximum there.", "The values leave out spin–orbit coupling.", "The remaining notes are on the crystal's structure and ground state.", "r²SCAN can give a metal moments that are too large, or that the real one lacks, and can choose the wrong order."], "caution": "The crystal's structure or ground state is in some doubt; see the notes after the results.", "values": {"mean_charges_e": {"Mn": 1.08, "Au": -0.41, "Bi": 0.57}, "charges_of_unlike_sites_e": {"Au1": -0.37, "Au2": -0.45}, "mean_basin_volumes_Å3": {"Mn": 11.2, "Au": 20.5, "Bi": 22.6}}, "structure": {"cell": {"a": 3.487, "c": 9.508}, "sites": [["Mn", "1a", 0, 0, 0], ["Au", "2g", 0, 0, 0.2997], ["Au", "2h", 0.5, 0.5, 0.146], ["Bi", "1d", 0.5, 0.5, 0.5]], "relaxed_in": "r²SCAN", "starting_structure": "a calculated one from the Alexandria database"}, "ground_state": {"method": "r²SCAN", "program": "our DFT code", "energy_above_hull_meV_per_atom": 83, "magnetic_order": "ferromagnetic", "kind_of_order_is_decided_in_this_method": false}, "notes_on_the_results": {"notes": ["The remaining notes are on the crystal's structure and ground state.", "The magnetic order is undecided, since the lowest states are too close to rank with confidence."]}, "run_times": {"this_property": ["Our DFT code, r²SCAN single point with Bader charges (6 atoms, 784 k-points, spin-polarised): 71 s on 4 vCPUs (AMD EPYC)."]}}